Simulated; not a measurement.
{"formula": "AlPSe3S", "space_group": "P1", "property": "electronic permittivity and Born charges", "method": {"name": "HSE06 perturbation theory, with the ions held, on the structure from r²SCAN+rVV10", "program": "dft", "known_error": "In our tests of HSE06 on 19 crystals without moments, the electronic permittivity was typically 2% from the measured one, and at worst 35% too low."}, "notes": ["The indices and the reflectance, at normal incidence, hold well below the gap and above the vibrations, and the polarisability is by Clausius and Mossotti's relation. A single permittivity is a mean over directions, and the single index and the reflectance follow from the mean electronic permittivity. The principal indices are listed lowest first, and the birefringence is their spread.", "Tensors have x along a and y in the plane of a and b, and a Born tensor is that of the atom at its site's listed position, with a row for each direction of the field. An element's sites are numbered in the structure's order.", "The structure's stability wasn't tested in HSE06.", "The remaining notes are on the crystal's structure and ground state.", "The gap in r²SCAN+rVV10 is typically 20 to 30% too narrow, by our tests."], "structure": {"cell": {"a": 5.7, "b": 5.774, "c": 6.051, "alpha": 61.62, "beta": 62.75, "gamma": 89.98}, "sites": [["Al", "1a", 0, 0, 0], ["P", "1a", 0.7588, 0.2481, 0.5092], ["Se", "1a", 0.1212, 0.1493, 0.2516], ["Se", "1a", 0.4078, 0.8826, 0.7619], ["Se", "1a", 0.6384, 0.5944, 0.2527], ["S", "1a", 0.8559, 0.345, 0.7494]], "relaxed_in": "r²SCAN+rVV10", "starting_structure": "a calculated one from the Open Quantum Materials Database"}, "values": {"electronic_permittivity": 5.56, "refractive_index": 2.36, "principal_refractive_indices": [2.322, 2.363, 2.39], "birefringence": 0.068, "reflectance_below_the_gap": 0.164, "electronic_polarisability_Å3_per_formula_unit": 21.5, "electronic_permittivity_tensor": [[5.56, -0.06, -0.03], [-0.06, 5.47, -0.11], [-0.03, -0.11, 5.66]], "born_charges_e": [{"site": "Al", "mean": 2.66, "tensor": [[2.66, -0.92, 0], [1.0, 2.65, 0.07], [-0.01, -0.01, 2.66]]}, {"site": "P", "mean": 2.55, "tensor": [[2.5, 0.73, 0], [-0.73, 2.5, -0.02], [-0.09, 0.01, 2.64]]}, {"site": "Se1", "mean": -1.24, "tensor": [[-0.86, 0.06, 0.06], [-0.03, -1.58, -0.5], [-0.03, -0.48, -1.27]]}, {"site": "Se2", "mean": -1.21, "tensor": [[-1.63, 0.11, 0.45], [-0.01, -0.75, -0.06], [0.5, -0.14, -1.25]]}, {"site": "Se3", "mean": -1.16, "tensor": [[-0.69, 0.09, 0.22], [-0.11, -1.65, 0.56], [0.37, 0.61, -1.13]]}, {"site": "S", "mean": -1.59, "tensor": [[-1.98, -0.07, -0.73], [-0.12, -1.16, -0.05], [-0.75, 0.02, -1.64]]}]}, "ground_state": {"method": "r²SCAN+rVV10", "program": "dft", "energy_above_hull_meV_per_atom": 10, "magnetic_order": "none"}, "run_times": {"this_property": ["HSE06 single point (6 atoms, 3×3×3 k-mesh): 13 s on 16 vCPUs (Intel Xeon).", "HSE06 DFPT permittivity and Born charges with their ground state (6 atoms, 3×3×3 k-mesh, further k-points of its own for the field's response): 83 s on 16 vCPUs (Intel Xeon).", "Together these used 26 vCPU-minutes."]}}